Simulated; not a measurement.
{"formula": "Li2Sc2NpS6", "space_group": "C2/m", "property": "band gap", "method": {"name": "HSE06, without phonons or spin–orbit coupling", "program": "dft", "known_error": "We have no test on such magnets, and in our tests on four magnetic dioxides of actinides HSE06 missed the measured gap by 0.3 eV on average."}, "notes": ["Whether the gap is direct is judged in the zone of the magnetic cell, which is twice as large as the crystal's primitive cell and folds its bands.", "Spin–orbit coupling, which is left out, splits a partly filled f shell, and may change this gap markedly.", "The remaining notes are on the crystal's structure and ground state.", "A partly filled 5f shell has several states in r²SCAN, and a calculation can end in one that is up to 0.1 eV per atom above the lowest, with another gap and another ranking of the magnetic orders.", "The ground state's moments on neptunium are the spins alone, without the orbital moments that spin–orbit coupling brings. The real moments on neptunium, and their order, may be quite different, or they may vanish.", "r²SCAN puts the filled 5f levels of neptunium too high and the empty ones too low, so the real gap may be much wider than r²SCAN's.", "r²SCAN can choose the wrong magnetic order, or give one to a crystal that really has none."], "values": {"band_gap_eV": 2.8, "gap_type": "indirect", "least_direct_gap_eV": 2.88, "band_gap_with_spin_orbit_eV": null}, "structure": {"cell": {"a": 6.55, "b": 11.402, "c": 6.499, "beta": 109.77}, "sites": [["Li", "4g", 0, 0.1714, 0], ["Sc", "4h", 0, 0.3342, 0.5], ["Np", "2c", 0, 0, 0.5], ["S", "4i", 0.2598, 0, 0.262], ["S", "8j", 0.2468, 0.1741, 0.7369]], "relaxed_in": "r²SCAN", "starting_structure": "a calculated one from the Alexandria database"}, "ground_state": {"method": "r²SCAN", "program": "dft", "energy_above_hull_meV_per_atom": 36, "band_gap_eV": 1.43, "band_gap_with_spin_orbit_eV": 1.31, "magnetic_order": "antiferromagnetic"}, "notes_on_the_results": {"notes": ["HSE06 with spin–orbit coupling isn't set up here for magnets. The change that the coupling makes in r²SCAN would leave a gap of 2.68 eV, but what it does to this partly filled shell there needn't hold in HSE06."]}, "run_times": {"this_property": ["HSE06 single point with band energies (22 atoms, 24 k-points, bands at 4 k-points, spin-polarised): 13 min on 16 vCPUs (Intel Xeon).", "HSE06 single point with band energies (22 atoms, 24 k-points, bands at 4 k-points, spin-polarised): 4.9 min on 32 vCPUs (Intel Xeon).", "PBEsol+U single point, 2 runs (22 atoms, 9 k-points, spin-polarised): 14 to 33 s each on 4 vCPUs (Intel Xeon).", "PBEsol+U single point (22 atoms, 9 k-points, spin-polarised): 31 s on 16 vCPUs (Intel Xeon).", "PBEsol+U search for the lowest filling of the orbitals (22 atoms, 9 k-points, spin-polarised, light settings): 2.2 min on 4 vCPUs (Intel Xeon).", "Together these used 6.5 vCPU-hours."]}}